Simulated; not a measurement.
{"formula": "Rb2WO4", "space_group": "C2/m", "property": "surface energy and band edges", "of": {"face": "(2 0 -1)", "termination": "Rb, with O at 0.93 Å beneath it as cut"}, "method": {"name": "r²SCAN on a slab, with HSE06 for the band edges that are marked so", "program": "dft", "known_error": "In our tests on ten faces, ionisation energies were on average 0.4 eV off in HSE06 and 0.8 in r²SCAN, and up to 1.1 and 1.7 too low (MgO), and seven faces' affinities 0.3 and 0.4 eV off on average, and up to 0.9 and 1.2; the surface energy is untested."}, "notes": ["The cut breaks 16.6 Rb–O (2.91 to 3.07 Å) bonds per nm², for the two new faces together.", "The slab is bare and stoichiometric. A learned potential (PET-OMat) chose its cut and starting positions, from which r²SCAN relaxed it, with its middle held. A reconstruction may have been missed.", "The values leave out spin–orbit coupling.", "The remaining notes are on the crystal's structure and ground state.", "In a wide-gap oxide of Ti, V, Nb, Ta, Mo or W, the gap in r²SCAN is typically 0 to 15% below the measured edge of absorption, by our tests."], "values": {"surface_energy_J_per_m2": 0.22, "ionisation_energy_eV": 5.0, "electron_affinity_eV": -0.22, "ionisation_energy_hse06_eV": 5.76, "electron_affinity_hse06_eV": -0.42, "tensile_surface_stress_averaged_over_directions_N_per_m": 0.2, "outer_atoms_move_out_from_slab_middle_A": {"Rb": -0.16}}, "structure": {"cell": {"a": 12.874, "b": 6.27, "c": 7.874, "beta": 115.82}, "sites": [["Rb", "4i", 0.0104, 0, 0.2368], ["Rb", "4i", 0.3444, 0, 0.2553], ["W", "4i", 0.3257, 0, 0.7774], ["O", "4i", 0.1746, 0, 0.6258], ["O", "4i", 0.4097, 0, 0.6472], ["O", "8j", 0.1421, 0.2681, 0.0782]], "relaxed_in": "r²SCAN", "starting_structure": "a measured one from the Crystallography Open Database", "slab": {"atoms": 42, "thickness_A": 17.8, "surface_cell": {"a": 6.27, "b": 8.31, "gamma": 67.8}}}, "ground_state": {"method": "r²SCAN", "program": "dft", "energy_above_hull_meV_per_atom": 0, "magnetic_order": "none"}, "run_times": {"this_property": ["The learned potential PET-OMat, first guess at the structure, which DFT may not use (14 atoms): 9 s on 4 vCPUs (AMD EPYC).", "The learned potential PET-OMat, screening and relaxations of candidate slabs, 3 runs (at most 128 atoms): from 85 s (1 face) to 16 min (16 faces) on 16 vCPUs, summing to 20 min.", "r²SCAN relaxation in a fixed cell, 8 runs (9 k-points, cell with vacuum): from 12 s (28 atoms, 4 steps) to 24 s (42 atoms, 4 steps) on 16 vCPUs (AMD EPYC), summing to 2.4 min.", "r²SCAN single point, 7 runs (cell with vacuum): from 10 s (28 atoms, 16 k-points) to 22 s (42 atoms, 16 k-points) on 16 vCPUs (AMD EPYC), summing to 1.9 min.", "r²SCAN single point, 8 runs: from 13 s (14 atoms, 4×4×4 k-mesh) to 38 s (28 atoms, 12 k-points, cell with vacuum) on 4 vCPUs (AMD EPYC), summing to 2.5 min.", "r²SCAN single point with band energies, 4 runs (42 atoms, cell with vacuum): from 26 s to 43 s (both of those: 16 k-points, bands at 13 k-points) on 16 vCPUs (AMD EPYC), summing to 2.1 min.", "r²SCAN single point with band energies, 2 runs (14 atoms, bands at 1 k-point): 8 s (3×3×3 k-mesh) and 8 s (30 k-points) on 4 vCPUs (AMD EPYC).", "HSE06 single point with band energies (14 atoms, 3×3×3 k-mesh, bands at 3 k-points): 16 s on 16 vCPUs (AMD EPYC).", "HSE06 single point, 4 runs (28 atoms, 4 k-points, cell with vacuum): 21 to 32 s each on 16 vCPUs (AMD EPYC), summing to 99 s.", "Together these used 7.8 vCPU-hours.", "These runs were for 4 cuts of its faces together."]}}